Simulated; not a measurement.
{"formula": "TlBa2CuO5", "space_group": "P4/mmm", "property": "magnetic ground state among collinear orders", "method": {"name": "r²SCAN", "program": "dft", "known_error": "On oxides and halides that come out as metals without a U in our tests, it told rightly whether a magnet has a net moment or is an antiferromagnet in 25 of 44, and gave moments to 32 of 38 that have no magnetic order. Its competing phases and elements may have used one too. Put on one zero, their energies agreed within 0.13 meV per atom in nine of ten, but about one magnetic run in fifty ended in another state."}, "notes": ["The moments are spins alone, and a site's is that within a sphere whose radius is about 0.4 of its atom's shortest bond.", "A label such as O1 counts that element's sites, in the structure's order.", "The values with spin–orbit coupling rest on a further run, with no atom moved and the spins started along c. All the others leave it out.", "r²SCAN binds monovalent Cu in oxides too weakly against divalent Cu and the metal, by about 0.1 eV for each Cu atom in our test against measurement. So it makes Cu₂O unstable against CuO and Cu, though the real one is stable.", "Without a U, r²SCAN can turn an insulating oxide or halide with moments into a metal.", "r²SCAN can give a metal moments that are too large, or that the real one lacks, and can choose the wrong order."], "caution": "Some of these results are doubtful; see the notes after them.", "structure": {"cell": {"a": 3.776, "c": 9.682}, "sites": [["Tl", "1a", 0, 0, 0], ["Ba", "2h", 0.5, 0.5, 0.2817], ["Cu", "1b", 0, 0, 0.5], ["O", "1c", 0.5, 0.5, 0], ["O", "2e", 0, 0.5, 0.5], ["O", "2g", 0, 0, 0.2116]], "relaxed_in": "r²SCAN", "starting_structure": "a calculated one from the Materials Project"}, "values": {"magnetic_order": "ferromagnetic", "kind_of_order_is_decided_in_this_method": false, "net_moment_μB_per_formula_unit": 0.32, "magnetisation_T": 0.027, "site_moments_μB": {"Cu": -0.07, "O1": 0.21, "O2": 0.07}, "spin_polarisation_at_fermi_level_percent": -71, "with_spin_orbit": {"sizes_of_spin_moments_μB": {"O": {"from": 0.03, "to": 0.22}}, "net_spin_moment_μB_per_formula_unit": 0.4}, "without_it_on_the_same_k_points": {"sizes_of_spin_moments_μB": {"O": {"from": 0.03, "to": 0.22}}, "net_spin_moment_μB_per_formula_unit": 0.41}, "list_of_orders": [{"order": "parallel spins", "energy_meV_per_magnetic_atom": -3.0}, {"order": "spins opposed in none of the O1–O1 pairs at 3.78 Å and all at 9.68 Å", "energy_meV_per_magnetic_atom": -0.2}, {"order": "spins opposed in all of the O1–O1 pairs at 3.78 Å and none at 9.68 Å", "energy_meV_per_magnetic_atom": 4.9}, {"order": "spins opposed in all of the O1–O1 pairs at 3.78 Å and all at 9.68 Å", "energy_meV_per_magnetic_atom": 6.0}]}, "ground_state": {"method": "r²SCAN", "program": "dft", "energy_above_hull_meV_per_atom": 67}, "notes_on_the_results": {"notes": ["By their coarse meshes of k-points, the list's energies can be several meV off.", "The polarisation is averaged over about 0.1 eV, and is negative since it favours the minority spin.", "The magnetic order is undecided, since the lowest states are too close to rank with confidence. One of them has opposed spins and no net moment, and the values are for another.", "This is the lowest state found from nine collinear starts. The list's distances and energies, per magnetic atom, are from rougher runs with fewer k-points, on the structure relaxed from parallel spins. With the full k-points, and relaxed only where that promised a gain, the best other state lies 1.5 meV per magnetic atom higher. The list leaves out the state without moments, which lies at +21. The atoms that count as magnetic here are 1/5 of the O."]}}